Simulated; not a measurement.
{"formula": "Cd4TeSe3", "space_group": "Pmm2", "property": "point defect", "of": {"defect": "Li on Cd's site", "site": ["Cd", "1b", 0, 0.5, 0.038]}, "method": {"name": "HSE06 supercell at one k-point, with the atoms held where r²SCAN+rVV10 left them after a search in PBEsol, and corrected for its size", "program": "VASP 6.6.1, with our DFT code for the band gap and the permittivities, and pydefect 0.10.1 for the correction", "known_error": "Only two deep acceptors' levels were checked, which were 0.06 and 0.13 eV deeper than measured."}, "notes": ["Only the nearest neighbours are listed, so longer bonds may be left out.", "A shallow level's depth isn't the hybrid's own, since the model takes its mass and permittivity from the study in r²SCAN.", "The remaining notes are on the crystal's structure and ground state.", "Without spin–orbit coupling, a narrow gap in r²SCAN+rVV10 of a compound of Sb, Te, Hg or Tl can be too wide as well as too narrow.", "With spin–orbit coupling a gap in r²SCAN+rVV10 is usually too narrow, so it needn't be nearer the real one than the gap without."], "caution": "Some of these results are doubtful; see the notes after them.", "structure": {"cell": {"a": 4.391, "b": 8.786, "c": 6.187}, "sites": [["Cd", "1a", 0, 0, 0], ["Cd", "1b", 0, 0.5, 0.038], ["Cd", "2h", 0.5, 0.2616, 0.5377], ["Te", "1c", 0.5, 0, 0.2792], ["Se", "1d", 0.5, 0.5, 0.278], ["Se", "2g", 0, 0.2585, 0.7789]], "relaxed_in": "r²SCAN+rVV10", "starting_structure": "a calculated one from the Materials Project"}, "values": {"host_band_gap_eV": 1.28, "stable_charges": [0, -1], "transition_levels": [{"charges": "0/-1", "above_valence_band_eV": 0.05, "below_conduction_band_eV": 1.23, "kind": "shallow acceptor"}]}, "ground_state": {"method": "r²SCAN+rVV10", "program": "our DFT code", "energy_above_hull_meV_per_atom": 8, "magnetic_order": "none"}, "notes_on_the_results": {"notes": ["Charges from +1 to −1 were calculated, in a supercell of 48 atoms whose images lie 10.7 Å apart. There, at one mean-value k-point, away from Γ, VASP relaxed twelve defect structures with PBEsol, and then, with r²SCAN+rVV10, the best at each charge that the defect held. A relaxation stops, often at its first step in the second functional, once it is predicted to gain under 4 meV more in the first or 8 meV in the second, and that gain is counted. One that runs out of steps may have up to 50 meV left. The size correction (after Kumagai and Oba) uses a static permittivity of 10.1 to 10.2 by axis. Of three sites it is on the one that is lowest at a charge of −1, by 0.05 and 0.10 eV in PBEsol. Its other charges were started only there, and on another site its levels may differ.", "VASP then ran HSE06 on two of the defect's structures and on the perfect cell, with the atoms held. Those are the states that were stable in r²SCAN or might become so, and the hybrid hasn't tested any other charge. The valence-band top is the perfect cell's highest level, moved by r²SCAN's step from its k-point to the true top, and the gap of 1.3 eV is HSE06's by our DFT code. These values leave out spin–orbit coupling, which narrows the ground state's gap by 0.12 eV.", "As the Fermi level rises through the gap, the defect's charge goes from 0 to −1. (0/−1) is shallow: no deeper state of its hole was found, and a hydrogen-like model with a calculated band mass of 0.39 free-electron masses binds it by roughly 0.051 eV. No positive state was found to be stable in the gap.", "Counting from the valence-band top, the study from r²SCAN+rVV10's energies, in the same gap, has (0/−1) shallow, about 0.051 eV from the valence-band top by a hydrogen-like model.", "At a charge of −1, it has 4 Se at 2.57 Å, where Cd had 4 Se at 2.65 Å.", "In HSE06 some of the charge is in a band at a charge of 0, so that state is left out.", "These further numbers aren't settled. A state at a charge of 0 isn't counted, since some of the charge is in a band. If it is counted, then by HSE06's own states, at 0 and −1, (0/−1) lies 0.06 eV inside the valence band. The energy of so spread a hole depends on the cell. At its one k-point, the perfect crystal's highest filled level lies 0.33 eV below the valence-band top, and the hole gains up to 0.09 eV by exchange with itself."]}, "run_times": {"this_property": ["Our DFT code, r²SCAN single point, 2 runs (8 atoms): 9 s (54 k-points) and 18 s (144 k-points) on 4 vCPUs (Intel Xeon 6975P-C).", "Our DFT code, r²SCAN single point with band energies, 3 runs (8 atoms): from 12 s (96 k-points, bands at 4 k-points) to 24 s (108 k-points, bands at 4 k-points) on 4 vCPUs, summing to 55 s.", "Our DFT code, HSE06 single point (8 atoms, 90 k-points): 1.7 min on 16 vCPUs (AMD EPYC).", "Our DFT code, r²SCAN DFPT Γ-point phonons, permittivity and Born charges with their ground state (8 atoms, 96 k-points, 350-point k-mesh for the density and further k-points of its own for the field's response): 2.7 min on 16 vCPUs (Intel Xeon).", "pydefect, finite-size charge corrections, 15 runs: 2 to 3 s each on 4 vCPUs (AMD EPYC), summing to 34 s.", "Its runs, timed or not, include those on the perfect crystal, and the semilocal search for the defect's structures."]}}